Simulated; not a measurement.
{"formula": "Nb5MnRu6", "space_group": "Immm", "property": "Mössbauer parameters", "of": {"nucleus": "99Ru"}, "method": {"name": "r²SCAN", "program": "dft", "known_error": "In our tests its isomer shifts missed 11 measured ones by 0.06 mm/s on average, of a range of 1.9."}, "notes": ["The parameters are for atoms at rest. Velocities are for the γ ray of 89.4 keV. The coupling is eQVzz, for the excited level's tabulated quadrupole moment Q of +231 mb (Stone, IAEA, INDC(NDS)-0833, 2021). A site's number counts its element's sites in the structure's order.", "The hyperfine field rests on the calculated magnetic order, leaves out its orbital and dipolar parts, which can be as large, and isn't given as a value. In our tests on two oxides, with parallel spins, it was 0.9 and 2.9 times the measured one.", "The isomer shift is against Ru metal, from the density at the nucleus by a straight line that is fitted to the measured shifts of 11 sites. Four of those are complex ions, which we calculated in salts of our own choice. We haven't compared this nucleus's calculated couplings with measured ones.", "The gradients are those of the magnetic state, whose order, uneven filling of the orbitals or slight distortion can give a site a gradient or an asymmetry that the structure's symmetry forbids.", "Where the asymmetry is near 1, the signs and Vzz's axis say little.", "The remaining notes are on the crystal's structure and ground state.", "r²SCAN can give a metal moments that are too large, or that the real one lacks, and can choose the wrong order."], "values": {"sites": {"Ru1": {"isomer_shift_mm_per_s": 0.0, "quadrupole_coupling_mm_per_s": 0.22, "Vzz_1e21_V_per_m2": 2.82, "asymmetry": 0.95, "Vzz_axis": "along c", "contact_hyperfine_field_T": null}, "Ru2": {"isomer_shift_mm_per_s": -0.03, "quadrupole_coupling_mm_per_s": 0.26, "Vzz_1e21_V_per_m2": 3.3, "asymmetry": 0.39, "Vzz_axis": "at 55° to its shortest bond (to Nb)", "contact_hyperfine_field_T": null}}, "mean_isomer_shift_mm_per_s": -0.02}, "structure": {"cell": {"a": 4.396, "b": 6.427, "c": 13.136}, "sites": [["Nb", "2a", 0, 0, 0], ["Nb", "4i", 0, 0, 0.3357], ["Nb", "4j", 0.5, 0, 0.1577], ["Mn", "2d", 0.5, 0, 0.5], ["Ru", "4h", 0, 0.2407, 0.5], ["Ru", "8l", 0, 0.2557, 0.17]], "relaxed_in": "r²SCAN", "starting_structure": "a calculated one from the Alexandria database"}, "ground_state": {"method": "r²SCAN", "program": "dft", "energy_above_hull_meV_per_atom": 20, "magnetic_order": "antiferromagnetic"}, "notes_on_the_results": {"notes": ["At Ru1 the calculation gives a contact hyperfine field of size 9.6 T.", "At Ru2 the calculation gives a contact hyperfine field of size 6.5 T.", "By Löwdin's projections, Ru1's d orbitals hold 7.37 electrons, and dxy + dx²−y² − (dxz + dyz)/2 − dz² is +0.06, with z along the axis of Vzz; Ru2's d orbitals hold 7.34 electrons, and dxy + dx²−y² − (dxz + dyz)/2 − dz² is +0.01, with z along the axis of Vzz. These counts move charge from anions to cations, so they compare only between sites with like neighbours, and to about 0.03 electron. A positive imbalance makes Vzz more positive, but uneven p orbitals, which aren't counted, often outweigh it."]}, "run_times": {"this_property": ["r²SCAN single point with electric field gradients, 2 runs (24 atoms, spin-polarised): 47 s (252 k-points) and 1.7 min (512 k-points) on 16 vCPUs (AMD EPYC).", "r²SCAN single point (24 atoms, 240 k-points, spin-polarised): 96 s on 16 vCPUs (AMD EPYC).", "Together these used 65 vCPU-minutes."]}}